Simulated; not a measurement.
{"formula": "Y4N3", "space_group": "R-3m", "property": "plasma frequency and Fermi velocity", "method": {"name": "r²SCAN+rVV10", "program": "The DFT code and BoltzTraP2 26.3.1", "known_error": "In our tests on 28 metals, its plasma frequencies missed the measured ones by 13% in the median and were mostly too high, most of all in the magnets Fe and FeSn, at 1.7 and 2.6 times the measured."}, "notes": ["BoltzTraP2 interpolated the bands from 198 irreducible k-points. The sums over the Fermi surface are at 300 K, without spin–orbit coupling. The plasma frequency is Drude's, unscreened. All electrons are taken to have one mean free path λ, which isn't calculated. Correlations that make electrons heavier are left out."], "structure": {"cell": {"a": 3.479, "c": 34.479}, "sites": [["Y", "6c", 0, 0, 0.1189], ["Y", "6c", 0, 0, 0.3727], ["N", "3a", 0, 0, 0], ["N", "6c", 0, 0, 0.2495]], "relaxed_in": "r²SCAN+rVV10", "starting_structure": "a calculated one, made by putting other elements into a structure from the Materials Project or the Crystallography Open Database and relaxing it with the learned potential PET-OMat"}, "values": {"plasma_frequency_eV": 2.82, "rms_fermi_velocity_1e5_m_per_s": 4.93, "resistivity_times_mean_free_path_1e-16_ohm_m2": 31.0, "lowest_plasma_frequency_eV": 1.31, "highest_plasma_frequency_eV": 3.33, "resistivity_times_mean_free_path_along_best_axis_1e-16_ohm_m2": 22.3, "resistivity_times_mean_free_path_along_worst_axis_1e-16_ohm_m2": 138}, "ground_state": {"method": "r²SCAN+rVV10", "program": "dft", "energy_above_hull_meV_per_atom": 20, "magnetic_order": "none"}, "notes_on_the_results": {"notes": ["The plasma frequency is 3.33 eV in the ab plane and 1.31 along c, with a root mean square of 2.82. On their own k-mesh, these sums have 0.22 states per eV and atom at the Fermi level.", "The resistivity times λ is 22.3 × 10⁻¹⁶ Ω m² in the ab plane and 138 along c, with a harmonic mean of 31.0."]}, "run_times": {"this_property": ["r²SCAN+rVV10 single point with band energies (7 atoms, 432 k-points, bands at 72 k-points): 10 s on 4 vCPUs (AMD EPYC).", "r²SCAN+rVV10 single point with band energies, 2 runs (7 atoms, 432 k-points): 6 s (bands at 198 k-points) and 7 s (bands at 320 k-points) on 16 vCPUs (AMD EPYC).", "BoltzTraP2, band interpolation and Boltzmann transport, 2 runs (7 atoms, 3 bands): 3 s (72 irreducible k-points) and 3 s (198 irreducible k-points) on 4 vCPUs (AMD EPYC).", "Together these used 4.5 vCPU-minutes."]}}